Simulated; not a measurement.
{"formula": "KNaIn2Br6", "space_group": "R3", "property": "effective masses", "method": {"name": "r²SCAN+rVV10 without spin–orbit coupling or phonons, as the bare bands' conductivity masses, averaged over each edge's carriers at 300 K", "program": "The DFT code and BoltzTraP2 26.3.1", "known_error": "In our tests against HSE06 with spin–orbit coupling, r²SCAN's mean masses were 8% off for the electrons of 12 semiconductors and 13% off for the holes of nine, which were mostly too light."}, "notes": ["A carrier's mass is the harmonic mean over directions.", "The distance to the next band is the least at one k-point, among the states within 0.1 eV of the edge.", "Coordinates of k are in the reciprocal axes of the conventional cell.", "The remaining notes are on the crystal's structure and ground state.", "The gap of a halide in r²SCAN+rVV10 is typically 25 to 35% too narrow, by our tests."], "structure": {"cell": {"a": 7.724, "c": 19.453}, "sites": [["K", "3a", 0, 0, 0], ["Na", "3a", 0, 0, 0.492], ["In", "3a", 0, 0, 0.198], ["In", "3a", 0, 0, 0.6923], ["Br", "9b", 0.0065, 0.7121, 0.7671], ["Br", "9b", 0.069, 0.3807, 0.2712]], "relaxed_in": "r²SCAN+rVV10", "starting_structure": "a calculated one from the Alexandria database"}, "values": {"electron_mass_mₑ": 0.76, "electron_masses_by_direction_mₑ": {"in the ab plane": 0.72, "along c": 0.86}, "electron_density_of_states_mass_mₑ": 1.7, "effective_density_of_conduction_states_at_300_K_per_cm3": 5.6e+19, "conduction_bottom_at": "zone-boundary point k = (0.5, 0, 0.5)", "distance_to_the_next_conduction_band_eV": 2.2, "hole_mass_mₑ": 2.1, "hole_masses_by_direction_mₑ": {"in the ab plane": 2.5, "along c": 1.6}, "hole_density_of_states_mass_mₑ": 6.0, "effective_density_of_valence_states_at_300_K_per_cm3": 3.7e+20, "valence_top_at": "zone-boundary point k = (0, 0.5, 1)", "distance_to_the_next_valence_band_eV": 1.4}, "ground_state": {"method": "r²SCAN+rVV10", "program": "dft", "energy_above_hull_meV_per_atom": 62, "magnetic_order": "none"}, "run_times": {"this_property": ["r²SCAN+rVV10 single point with band energies (10 atoms, 3×3×3 k-mesh, bands at 30 k-points): 16 s on 4 vCPUs (Intel Xeon).", "r²SCAN+rVV10 single point with band energies, 4 runs (10 atoms, 3×3×3 k-mesh): from 8 s (bands at 262 k-points) to 38 s (bands at 320 k-points) on 16 vCPUs, summing to 83 s.", "BoltzTraP2, band interpolation and Boltzmann transport (10 atoms, 2 bands, 467 irreducible k-points): 3 s on 4 vCPUs (AMD EPYC).", "Together these used 23 vCPU-minutes."]}}